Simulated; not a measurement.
{"formula": "CoNiPt2", "space_group": "Pmmm", "property": "plasma frequency and Fermi velocity", "method": {"name": "r²SCAN", "program": "The DFT code and BoltzTraP2 26.3.1", "known_error": "In our tests on 28 metals, its plasma frequencies missed the measured ones by 13% in the median and were mostly too high, most of all in the magnets Fe and FeSn, at 1.7 and 2.6 times the measured."}, "notes": ["BoltzTraP2 interpolated the bands from 595 irreducible k-points. The sums over the Fermi surface are at 300 K, without spin–orbit coupling. The plasma frequency is Drude's, unscreened. All electrons are taken to have one mean free path λ, which isn't calculated. Correlations that make electrons heavier are left out.", "These are the figures of the magnetic order that is given, and can change much with that order.", "The remaining notes are on the crystal's structure and ground state.", "r²SCAN puts the magnetic metals Cr, Fe and Co too low in energy beside many of their compounds, so one that has been made can seem unstable, most of all where that element is among its competing phases.", "r²SCAN can give a metal moments that are too large, or that the real one lacks, and can choose the wrong order."], "structure": {"cell": {"a": 2.686, "b": 3.662, "c": 5.389}, "sites": [["Co", "1a", 0, 0, 0], ["Ni", "1c", 0, 0, 0.5], ["Pt", "2t", 0.5, 0.5, 0.2505]], "relaxed_in": "r²SCAN", "starting_structure": "a calculated one from the Alexandria database"}, "values": {"plasma_frequency_eV": 6.43, "rms_fermi_velocity_1e5_m_per_s": 4.87, "resistivity_times_mean_free_path_1e-16_ohm_m2": 7.31, "lowest_plasma_frequency_eV": 5.62, "highest_plasma_frequency_eV": 7.17, "resistivity_times_mean_free_path_along_best_axis_1e-16_ohm_m2": 5.59, "resistivity_times_mean_free_path_along_worst_axis_1e-16_ohm_m2": 10.2, "spin_polarisation_of_current_percent": 42}, "ground_state": {"method": "r²SCAN", "program": "dft", "energy_above_hull_meV_per_atom": 4, "magnetic_order": "ferromagnetic"}, "notes_on_the_results": {"notes": ["The plasma frequency is 7.17 eV along a, 6.41 along c and 5.62 along b, with a root mean square of 6.43.", "The resistivity times λ is 5.59 × 10⁻¹⁶ Ω m² along a, 7.52 along c and 10.2 along b, with a harmonic mean of 7.31.", "The mean plasma frequency is 5.42 eV for the majority spin and 3.46 eV for the minority spin, which add in squares. In these sums the two spins have 0.16 and 0.73 states per eV and atom, with root-mean-square velocities of 9.76 and 2.89 × 10⁵ m/s. With one relaxation time, the current's spin polarisation is 42%, in favour of the majority spin."]}, "run_times": {"this_property": ["r²SCAN single point with band energies, 3 runs (4 atoms, 3,888 k-points, spin-polarised): from 17 s (bands at 230 k-points) to 38 s (bands at 320 k-points) on 16 vCPUs, summing to 93 s.", "BoltzTraP2, band interpolation and Boltzmann transport, 2 runs (4 atoms): 24 s (13 bands, 230 irreducible k-points) and 24 s (14 bands, 595 irreducible k-points) on 4 vCPUs (AMD EPYC).", "Together these used 28 vCPU-minutes."]}}